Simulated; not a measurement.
{"molecule": "YCl3(py)", "what": "The cross section and rate for the ionisation of trichloro(pyridine)yttrium by electrons, with its polarisability, in the gas", "formula": "C5H5Cl3NY", "ligands": {"py": "pyridine"}, "about": "Each species is calculated as one molecule in vacuum, in its lowest form found. Molecules are chosen to fill series, and some have never been made.", "series": ["The ions of MCl3(py), in the gas", "The ions of YCl3L (L neutral), in the gas"], "method": {"structure": "The lowest form found of the neutral, a singlet, from starts that the learned potential OrbMol-v2 proposed. It was relaxed in ωB97X-D3(BJ), in PySCF.", "cross_section": "The binary-encounter-Bethe (BEB) model of Kim and Rudd (Phys. Rev. A 50, 3954), a formula with no fitted constant, on the binding and kinetic energies of Hartree–Fock orbitals from PySCF 2.15.1. Those are in def2-TZVP. The level with the largest share (95%) of the orbital that ωB97X-D3(BJ)'s ion lacks is moved to ωB97M-V's vertical ionisation energy, as is any that lies above that, and the others keep Hartree–Fock's energies, which are often too deep. The rates depend strongly on those levels, so they're rougher than the peak. It's the total over all the ions that a collision gives, but leaves out excitation followed by autoionisation. Orbitals of like energies are listed together. Atoms beyond Ne have that basis uncontracted, and SBKJC core potentials, after Huo and Kim (Chem. Phys. Lett. 319, 576). Ionisation from those cores is left out.", "on_G₀W₀'s_levels": "The same sum, on ωB97X-D3(BJ)'s orbitals in that basis, with their binding energies from PySCF's G₀W₀ (density-fitted, by analytic continuation), and with no level moved. Each estimates a band of the photoelectron spectrum, without spin–orbit coupling, though beyond about 20 eV a real band often breaks up into satellites. Levels that DFT puts deeper than 40 eV only keep DFT's energies, and are marked so. A level's make-up is Löwdin's, in the free atoms' orbitals.", "dipole_and_polarisability": "ωB97M-V without its VV10 term, in PySCF, with all electrons in x2c-TZVPPall and diffuse functions. The polarisability is the electronic part alone, from the dipole in small static fields."}, "checks_against_measurements": ["On 1 measured peak cross section of a transition metal's compound, BEB on Hartree–Fock's levels is off by 0.30 Å² (2.0%), but that is too few to judge. BEB on G₀W₀'s levels is off by 9.7%.", "The rates, and the cross sections away from the peak, aren't checked.", "On 23 measured first photoelectron bands of transition metals' compounds (mostly closed shells), G₀W₀ is off by a mean of 0.25 eV (2.6%) and at most 0.7 eV, which passes the limit of 5% that was set beforehand. Their deeper levels aren't checked.", "On 16 measured polarisabilities (of hydrides, halides, three metallocenes and OsO4), ωB97M-V is off by a mean of 0.31 Å³ (3.6%), which passes the limit of 6% that was set beforehand, as do its trends. It had no case like this one, so this counts as unchecked."], "vertical_ionisation_energy_eV": {"ωB97M-V": 10.67, "PBE0-D3(BJ)": 10.02, "r²SCAN-D4": 9.66, "B2GP-PLYP-D3(BJ)": 10.7}, "Hartree–Fock_orbitals_[binding_eV,kinetic_eV,electrons]": [[10.9, 28.8, 2], [11.5, 22.7, 2, "moved to the ionisation energy"], [11.8, 23.0, 6], [12.0, 22.4, 4], [12.3, 28.9, 2], [12.5, 24.2, 4], [13.0, 23.1, 2], [14.1, 46.2, 2], [15.6, 38.3, 2], [16.6, 29.4, 2], [17.4, 37.9, 2], [17.8, 33.0, 2], [19.1, 34.9, 2], [19.6, 42.3, 2], [21.2, 27.8, 2], [24.9, 42.3, 4], [27.7, 16.7, 4], [28.1, 14.8, 2], [29.7, 44.0, 2], [31.1, 44.5, 2], [35.7, 43.9, 2], [36.4, 34.6, 4], [36.7, 41.6, 2], [61.4, 24.4, 2], [307.9, 435.9, 10], [425.7, 601.9, 2]], "BEB_cross_section_Å²": {"12 eV": 0.374, "15 eV": 3.58, "20 eV": 8.97, "30 eV": 16.5, "50 eV": 22.8, "70 eV": 24.2, "100 eV": 23.5, "200 eV": 18.6, "500 eV": 10.8, "1000 eV": 6.56}, "its_peak": {"eV": 74, "Å²": 24.2}, "BEB_rate_coefficient_for_Maxwellian_electrons_m³_per_s": {"kT = 2 eV": {"value": 4.7e-16, "with_the_methods'_highest_and_lowest_ionisation_energies": [4.7e-16, 5.5e-16]}, "kT = 3 eV": {"value": 4.4e-15, "with_the_methods'_highest_and_lowest_ionisation_energies": [4.4e-15, 4.9e-15]}, "kT = 5 eV": {"value": 3.1e-14, "with_the_methods'_highest_and_lowest_ionisation_energies": [3.1e-14, 3.3e-14]}, "kT = 10 eV": {"value": 1.7e-13, "with_the_methods'_highest_and_lowest_ionisation_energies": [1.7e-13, 1.7e-13]}}, "on_G₀W₀'s_levels": {"G₀W₀_levels_[binding_eV,kinetic_eV,electrons,make-up]": [[10.9, 23.1, 4, "96% Cl 3p"], [11.1, 23.0, 6, "91% Cl 3p"], [11.1, 25.7, 2, "58% Cl 3p, 34% C 2p"], [11.2, 26.6, 2, "52% C 2p, 42% Cl 3p"], [11.7, 24.2, 4, "84% Cl 3p"], [12.0, 33.2, 2, "68% C 2p, 26% N 2p"], [12.1, 23.3, 2, "88% Cl 3p"], [12.6, 47.0, 2, "44% N 2p, 30% C 2p"], [14.4, 39.0, 2, "61% C 2p, 29% H 1s"], [15.3, 30.7, 2, "60% C 2p, 35% N 2p"], [15.7, 38.6, 2, "51% C 2p, 22% N 2p"], [16.3, 33.7, 2, "71% C 2p, 24% H 1s"], [17.5, 35.7, 2, "42% C 2p, 37% H 1s"], [17.7, 42.6, 2, "74% C 2p"], [19.2, 27.9, 2, "54% C 2p, 24% H 1s"], [22.0, 43.1, 4, "42% C 2p, 29% C 2s"], [23.3, 15.9, 6, "89% Cl 3s"], [25.7, 45.0, 2, "59% C 2s"], [26.6, 45.7, 2, "55% C 2s, 26% C 2p"], [30.6, 49.7, 2, "34% N 2s, 32% C 2s"], [32.9, 35.4, 6, "94% Y 4p"], [54.4, 24.5, 2, "98% Y 4s", "DFT's"], [281.8, 435.4, 10, "99% C 1s", "DFT's"], [394.4, 601.3, 2, "100% N 1s", "DFT's"]], "BEB_cross_section_Å²": {"12 eV": 0.837, "15 eV": 4.73, "20 eV": 10.9, "30 eV": 19.4, "50 eV": 26.2, "70 eV": 27.4, "100 eV": 26.4, "200 eV": 20.6, "500 eV": 11.9, "1000 eV": 7.2}, "its_peak": {"eV": 71, "Å²": 27.4}, "BEB_rate_coefficient_for_Maxwellian_electrons_m³_per_s": {"kT = 2 eV": 6.5e-16, "kT = 3 eV": 5.8e-15, "kT = 5 eV": 3.8e-14, "kT = 10 eV": 2e-13}, "agreement": "Its first level, at 10.84 eV, is 2% above ωB97M-V's vertical ionisation energy without its spin–orbit shift. Its peak is 13% above that on Hartree–Fock's levels, and its rate at kT = 3 eV is 30% above theirs."}, "in_ωB97M-V": {"dipole_moment_D": 8.47, "mean_polarisability_Å³": 21.1}, "atoms_in_ωB97X-D3(BJ)_Å": "Y 0.000 0.000 0.000; Cl 1.827 -0.067 1.656; Cl -1.714 -1.771 -0.069; Cl -0.696 2.219 -0.790; C 0.654 -1.314 -2.928; C 1.338 -1.695 -4.077; C 2.713 -1.467 -4.142; C 3.355 -0.870 -3.056; C 2.598 -0.521 -1.944; N 1.274 -0.736 -1.887; H -0.422 -1.481 -2.820; H 0.798 -2.163 -4.902; H 3.281 -1.754 -5.031; H 4.430 -0.678 -3.065; H 3.051 -0.060 -1.061", "run_times": ["ωB97X-D3(BJ) relaxations of a neutral species, with its vibrations, and its single points in four functionals and with spin–orbit coupling, and its ions at that structure, its Hartree–Fock orbitals and its dipole in small fields, in PySCF (15 atoms): 977 s on 16 vCPUs (Intel Xeon).", "ωB97X-D3(BJ) single points of a neutral and its cation, with the neutral's Hartree–Fock orbitals and G0W0 levels, in PySCF (15 atoms): 151 s on 16 vCPUs (AMD EPYC)."]}